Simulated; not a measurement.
{"subject": "Segregation of In to the coincidence interface of Cu(111) with N-terminated TiN(111)", "series": ["Guests at the coincidence interface of Cu(111) with N-terminated TiN(111), in which the guest changes", "In at the interfaces of Cu (fcc), in which the other material or the faces that meet changes"], "method": "Plane-wave PAW r²SCAN, at a cutoff of 510 eV, with no spin–orbit coupling, zero-point energy or entropy. The periodic cell has 147 sites and one guest for every 0.66 nm² of the interface, 8.8 Å from its images. Its size is fixed, and its second interface, whose atoms are held, is 14.0 Å away across the Cu. The learned potential PET-MAD proposed forms at the interface from 19 starts. r²SCAN relaxed 4 of those forms, mostly the likeliest to be lowest. The perfect crystal, in a cell of 108 sites, was searched likewise. The starts had the guest both on sites and in holes, and an atom that it replaces goes to the perfect crystal. A guest beside a vacancy wasn't tried, and a large one may lie lower there. Nor was it tried on the sites of the TiN or inside that, where it may lie lower. Relaxations ran to 0.015 eV/Å, looser than the program's default, on 6 k-points with a Gaussian smearing of 0.25 eV. Each energy is a single point on 36 k-points, at a smearing of 0.15 eV, with a search for lower electronic states, extrapolated to no smearing. In those the program solves a few k-points and interpolates to the rest, which isn't its default, and the search's trials take a coarser mesh. The other cells' meshes are about as dense. The other methods are such single points on r²SCAN's lowest structures, scaled to their own volume of Cu: PBEsol (480 eV, lengths × 0.9964) and RPBE (480 eV, lengths × 1.0269). Neighbours are an element's atoms up to 1.25 times as far as its nearest. A segregation energy is a form's energy less that of the guest's lowest form in the perfect crystal, so a negative one means that the interface binds it. Whether the guest would dissolve or precipitate isn't tested.", "known_errors": "In our tests on 6 cases at interfaces, twice the area moved the lowest segregation energy by 0.04 eV on average (8% of the mean size, and at most 0.11 eV), and the change in the work of separation by 0.07 eV on average (8% of the mean size, and at most 0.18 eV). Harder searches on other potentials found a form over 0.05 eV lower, in the bulk or at the interface, in none of 20 random cases, and on the faces in 4 of 20. None of those tests had a compound wire or SiO2. ", "lab_check": "Too few measurements could be compared to pass or fail our segregation energies at interfaces. Against the only one, a loosely measured enthalpy at Al's interface with Al₂O₃, r²SCAN bound the guest too weakly, by 57% of the measured size.", "clean_interface": {"method": "r²SCAN", "surface_cells_of_wire_and_partner": [4, 3], "angle_between_their_shortest_lattice_vectors_deg": 30.0, "wire_strain_percent": 0, "partner_principal_strains_percent": [-2.4, -2.4], "wire_thickness_A": 14.0, "partner_thickness_A": 8.9, "wire_atoms_in_a_full_layer": 12, "wire_atoms_added_at_the_interface": 0, "wires_outer_layers": [{"atoms": 12, "spacing_from_the_partners_first_layer_A": 1.69}], "pairs_across_the_interface": {"Cu-N": {"shortest_A": 1.9, "within_2.44_A": {"pairs_per_nm2": 31.6, "mean_A": 2.13}}, "Cu-Ti": {"shortest_A": 2.81, "within_3.5_A": {"pairs_per_nm2": 27.1, "mean_A": 3.06}}}, "work_of_separation_J_m2": 2.07, "work_of_parting_one_layer_within_the_wire_J_m2": 3.47, "found_by": "learned potentials' searches over translations and the number of the wire's atoms, with the lowest forms relaxed in r²SCAN. The orientation and termination were chosen, and the interface was kept sharp."}, "in_the_perfect_crystal": [{"form": "in place of Cu", "r²SCAN": {"site_without_the_guest": {"neighbours": "12 Cu at a mean 2.53 Å", "Voronoi_volume_A3": 11.4}, "guest_to_neighbours_A": {"Cu": [2.61, 2.62, 2.62, 2.62, 2.62, 2.62, 2.62, 2.62, 2.62, 2.62, 2.62, 2.62]}, "guest_Voronoi_volume_A3": 12.7, "largest_move_of_the_host_A": 0.09, "guest_Bader_charge_e": 0.41}}], "at_the_interface": [{"form": "in place of Cu, 2.9 Å from the plane (the roomiest site)", "such_places_per_nm2": 4.52, "r²SCAN": {"site_without_the_guest": {"neighbours": "12 Cu at a mean 2.53 Å", "Voronoi_volume_A3": 11.5}, "guest_to_neighbours_A": {"Cu": [2.6, 2.6, 2.6, 2.61, 2.61, 2.61, 2.61, 2.61, 2.61, 2.64, 2.64, 2.64]}, "guest_Voronoi_volume_A3": 12.6, "largest_move_of_the_host_A": 0.1, "guest_Bader_charge_e": 0.43, "segregation_energy_eV": 0.01}}, {"form": "in place of Cu, 2.9 Å from the plane", "such_places_per_nm2": 13.55, "r²SCAN": {"site_without_the_guest": {"neighbours": "12 Cu at a mean 2.52 Å", "Voronoi_volume_A3": 11.4}, "guest_to_neighbours_A": {"Cu": [2.54, 2.58, 2.58, 2.6, 2.61, 2.61, 2.61, 2.62, 2.62, 2.62, 2.64, 2.65]}, "guest_Voronoi_volume_A3": 12.5, "largest_move_of_the_host_A": 0.1, "guest_Bader_charge_e": 0.43, "segregation_energy_eV": 0.07}}, {"form": "in place of Cu, 0.8 Å from the plane", "such_places_per_nm2": 13.55, "r²SCAN": {"site_without_the_guest": {"neighbours": "2 N at a mean 2.17 Å, 9 Cu at a mean 2.53 Å and 3 Ti at a mean 3.28 Å", "Voronoi_volume_A3": 10.9}, "guest_to_neighbours_A": {"N": [2.28, 2.28], "Cu": [2.58, 2.59, 2.59, 2.6, 2.61, 2.62, 2.62, 2.62, 2.62], "Ti": [3.01, 3.58, 3.58]}, "guest_Voronoi_volume_A3": 11.9, "largest_move_of_the_host_A": 0.13, "guest_Bader_charge_e": 0.87, "segregation_energy_eV": 0.29}}, {"form": "in place of Cu, 1.0 Å from the plane (the tightest site)", "such_places_per_nm2": 4.52, "r²SCAN": {"site_without_the_guest": {"neighbours": "1 N at a mean 1.90 Å and 9 Cu at a mean 2.50 Å", "Voronoi_volume_A3": 10.6}, "guest_to_neighbours_A": {"N": [2.09], "Cu": [2.52, 2.52, 2.52, 2.59, 2.59, 2.59, 2.63, 2.63, 2.63]}, "guest_Voronoi_volume_A3": 12.0, "largest_move_of_the_host_A": 0.16, "guest_Bader_charge_e": 0.67, "segregation_energy_eV": 0.51}}], "lowest_form": {"segregation_energy_eV": {"r²SCAN": 0.01, "PBEsol": -0.03, "RPBE": -0.05}, "agreement": "In r²SCAN, PBEsol and RPBE the value is within 0.05 eV of zero."}, "cohesion": {"method": "The cell is parted between its two materials by 13 Å of vacuum, with a dipole correction, and relaxed. The change in the work of separation is the guest's energy on the faces less that in its lowest form at the interface (Rice and Wang's measure), so a positive one strengthens it and a negative one embrittles it. This is ideal brittle parting, with no plasticity, and it matters only as far as the guest gathers there. r²SCAN relaxed 4 of the potential's forms on the faces. The two materials stay joined at the cell's second interface.", "lab_check": "This sort missed its lab check, of the sign of a guest's effect on adhesion. With the guest in the lowest form that counted on either face, r²SCAN (in some cases r²SCAN+rVV10) had the right sign in 12 of 13 cases where it lowers a measured adhesion, and in 6 of 11 where it raises one (3 of 11 before we found values on oxides' faces unsound, and stopped counting them). With the guest kept on the wire's face those were 9 of 13 and 9 of 11. Most of the measurements are loose, and a bare face can be far more reactive than a real one.", "with_the_guest_on_the_face_of_the_wire": {"form": "in place of Cu, 0.7 Å beyond the outermost plane of the face of Cu", "r²SCAN": {"site_without_the_guest": {"neighbours": "9 Cu at a mean 2.52 Å"}, "guest_off_that_site_A": 0.68, "guest_to_neighbours_A": {"Cu": [2.65, 2.65, 2.65, 2.65, 2.65, 2.65, 3.07, 3.07, 3.07]}, "largest_move_of_the_host_A": 0.05, "guest_Bader_charge_e": 0.33, "change_in_work_function_eV": -0.12, "segregation_energy_eV": -1.23}, "change_in_work_of_separation_eV_per_guest": {"r²SCAN": -1.25, "PBEsol": -1.16, "RPBE": -0.96}, "at_this_coverage": {"r²SCAN": {"J_m2": -0.3, "percent_of_the_clean_work": -14.6}}, "agreement": "The methods agree on the sign. In r²SCAN, PBEsol and RPBE it lowers the work of this parting, which isn't the easiest. They span 0.29 eV, or 23% of the largest."}, "with_the_guest_on_the_face_of_the_other_material": {"form": "added, 1.9 Å beyond the outermost plane of the face of TiN", "r²SCAN": {"guest_to_neighbours_A": {"N": [2.53, 2.53, 2.53], "Ti": [3.3, 3.3, 3.31]}, "largest_move_of_the_host_A": 0.08, "guest_Bader_charge_e": 0.8, "change_in_work_function_eV": -1.51, "segregation_energy_eV": -1.89}, "change_in_work_of_separation_eV_per_guest": {"r²SCAN": -1.91, "RPBE": -1.6}, "at_this_coverage": {"r²SCAN": {"J_m2": -0.46, "percent_of_the_clean_work": -22.3}}}}, "structure": {"about": "The lowest form at the interface, relaxed in r²SCAN, in Å, from the guest outwards. The interface is normal to z.", "cell": [[7.585, 4.379, 0.0], [-7.585, 4.379, 0.0], [0.0, 0.0, 22.909]], "atoms": "In 0.00 0.00 0.00; Cu -1.29 2.26 -0.05; Cu 2.60 -0.01 -0.05; Cu -1.31 -2.24 -0.05; Cu 1.32 -2.25 -0.05; Cu 1.29 2.26 -0.05; Cu -2.61 -0.01 -0.05; Cu 1.29 -0.77 2.14; Cu 0.02 1.50 2.14; Cu -1.32 -0.74 2.14; Cu 0.00 -1.50 -2.17; Cu -1.30 0.75 -2.17; Cu 1.30 0.75 -2.18; Cu 2.52 1.45 1.90; Cu -2.52 1.46 1.90; Cu 0.00 -2.91 1.90; Cu 0.00 2.91 -2.13; Cu -2.52 -1.46 -2.13; Cu 2.52 -1.46 -2.13; N 0.01 0.00 3.68; Cu -3.79 -2.19 -0.05; Cu 3.80 -0.72 2.06; Cu -0.01 4.38 -0.05; Cu 3.79 -2.18 -0.05; Cu -3.82 -0.76 2.05; Cu 3.81 0.74 -2.12; Cu -3.81 0.74 -2.12; Cu 0.00 1.46 -4.20; Cu -1.26 -0.73 -4.20; Cu 1.27 -0.73 -4.20; N -2.53 -1.46 3.67; N 0.01 2.92 3.67; N 2.54 -1.46 3.67; N -2.52 1.46 3.80; N 0.01 -2.92 3.80; N 2.53 1.46 3.80; Ti -1.68 0.00 4.77; Cu 5.06 0.00 -0.01; Cu -5.06 0.00 -0.01; Ti 0.85 1.46 4.77; Ti 0.85 -1.46 4.77; Cu -2.54 1.47 -4.20; Cu 0.00 -2.94 -4.20; Cu 2.54 1.47 -4.20; Cu -5.02 1.45 2.05; Cu 5.06 1.45 2.06; Cu -5.04 -1.45 -2.12; Cu 5.04 -1.45 -2.12; Cu -1.27 3.64 -4.18; Cu -3.79 -0.72 -4.18; Cu 1.27 3.64 -4.18; Cu -2.52 -2.92 -4.18; Cu 3.79 -0.72 -4.18; Cu 2.52 -2.92 -4.18; Ti -1.68 -2.92 4.75; Ti -1.68 2.92 4.75; Ti 3.38 0.00 4.75; Cu 0.00 0.00 -6.24; N -5.05 0.00 3.67; N 5.06 0.00 3.67; N -0.84 1.46 6.07; N -0.84 -1.46 6.07; N 1.69 0.00 6.07; Ti -4.21 -1.45 4.75; Ti -4.21 1.46 4.75; Cu 6.30 -0.73 2.05; Cu -6.33 -0.69 2.06; Cu 6.32 0.71 -2.12; Cu -6.32 0.71 -2.12; Cu -1.26 2.19 -6.25; Cu 2.53 0.00 -6.25; Cu -1.26 -2.19 -6.25; Cu 1.26 2.19 -6.25; Cu -2.53 0.00 -6.25; Cu 1.27 -2.19 -6.25; N -3.37 0.00 6.07; N 1.69 2.92 6.07; N 1.69 -2.92 6.07; Ti 0.00 0.00 7.30; N 4.22 -1.46 6.07; N 4.22 1.46 6.07; Cu 0.00 4.37 -6.24; Cu -3.78 -2.19 -6.24; Cu 3.78 -2.18 -6.24; Ti -2.52 -1.46 7.30; Ti -2.52 1.46 7.30; Ti 0.00 2.92 7.30; Ti 0.00 -2.92 7.30; Ti 2.53 -1.46 7.30; Ti 2.53 1.46 7.30; Cu -5.06 0.00 -6.22; Cu 5.06 0.00 -6.22; Ti -6.73 0.00 4.75; Cu -1.26 0.72 -8.29; Cu 0.01 -1.45 -8.29; Cu 1.25 0.73 -8.29; N -1.68 0.00 8.52; N 0.84 1.46 8.52; N 0.85 -1.46 8.52; Cu 0.00 2.92 -8.33; Cu -2.53 -1.46 -8.33; Cu 2.53 -1.46 -8.33; Ti -5.05 0.00 7.30; Ti 5.06 0.00 7.30; N 6.75 0.00 6.07; Cu 3.80 0.72 -8.29; Cu -3.81 0.73 -8.29; N -1.68 2.92 8.52; N -1.68 -2.92 8.52; N 3.38 0.00 8.52; N -4.21 -1.46 8.52; N -4.21 1.46 8.52; Cu -5.05 -1.45 -8.29; Cu 5.06 -1.45 -8.29; Ti -0.83 1.46 9.84; Ti -0.84 -1.46 9.84; Ti 1.69 -0.01 9.84; Ti -3.37 -0.01 9.84; Ti 1.69 2.92 9.84; Ti 1.69 -2.92 9.84; Cu 6.31 0.73 -8.29; Cu -6.31 0.72 -8.29; Cu -1.25 -0.75 -10.38; Cu -0.02 1.46 -10.38; Cu 1.28 -0.71 -10.38; Cu -2.53 1.46 -10.23; Cu 0.00 -2.92 -10.23; Cu 2.53 1.46 -10.23; Ti 4.21 -1.45 9.84; Ti 4.22 1.46 9.84; N -6.74 0.00 8.52; N 0.00 0.00 10.93; Cu -3.78 -0.71 -10.38; Cu 1.28 3.63 -10.38; Cu 2.51 -2.92 -10.38; Cu 3.81 -0.75 -10.38; N -2.53 1.46 10.79; N 0.00 -2.92 10.79; N 2.53 1.46 10.79; N -2.53 -1.46 10.92; N 0.00 2.92 10.92; N 2.53 -1.46 10.92; Cu 5.04 1.46 -10.38; Ti 6.74 -0.01 9.84; N -5.05 0.00 10.93; N 5.06 0.00 10.93; Cu 6.34 -0.71 -10.38"}, "run_times": ["relaxations with the learned potential PET-MAD, which propose the guest's sites, 3 runs (108 to 147 atoms): 116 to 518 s each on 16 vCPUs (AMD EPYC, Intel Xeon).", "r²SCAN relaxation, 10 runs (108 to 147 atoms): 95 to 1,790 s each on 8 vCPUs (AMD EPYC, Intel Xeon).", "r²SCAN single point, with a search for lower electronic states, in the DFT code (108 atoms): 36 s on one H200.", "r²SCAN single point, with a search for lower electronic states, in the DFT code, 8 runs (108 to 148 atoms): 502 to 5,425 s each on 16 vCPUs (AMD EPYC, AMD EPYC 9755, Intel Xeon).", "PBEsol stresses of the perfect crystal, for its lattice, in the DFT code (1 atoms): 4 s on 16 vCPUs (AMD EPYC).", "PBEsol single point, with a search for lower electronic states, in the DFT code, 3 runs (108 to 147 atoms): 22 to 31 s each on one H200.", "RPBE stresses of the perfect crystal, for its lattice, in the DFT code (1 atoms): 5 s on 16 vCPUs (AMD EPYC).", "RPBE single point, with a search for lower electronic states, in the DFT code, 3 runs (108 to 147 atoms): 25 to 37 s each on one H200.", "RPBE single point, with a search for lower electronic states, in the DFT code, 4 runs (108 to 148 atoms): 30 to 46 s each on one H100.", "r²SCAN single point, with a search for lower electronic states, in the DFT code, 2 runs (147 atoms): 46 to 67 s each on one H100.", "PBEsol single point, with a search for lower electronic states, in the DFT code (147 atoms): 529 s on 16 vCPUs (AMD EPYC).", "RPBE single point, with a search for lower electronic states, in the DFT code (147 atoms): 525 s on 16 vCPUs (Intel Xeon).", "r²SCAN relaxation (147 atoms): 27 s on one H100.", "r²SCAN relaxation, 5 runs (147 to 148 atoms): 388 to 829 s each on 16 vCPUs (AMD EPYC, Intel Xeon).", "PBEsol single point, with a search for lower electronic states, in the DFT code, 4 runs (147 to 148 atoms): 36 to 48 s each on one H100."]}